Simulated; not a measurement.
{"material": "amorphous Nb₀.₆Ta₀.₄O₂.₅ on Ge", "family": "amorphous insulators on silicon, germanium and other cubic channels", "design": {"channel": "Ge", "host": "Nb", "guest": "Ta", "share": 0.4, "nitrogen": 0}, "what": "band alignment of amorphous Nb₀.₆Ta₀.₄O₂.₅ and Ge(001), as the mean of 10 stacks", "method": "A stack is periodic, with two abrupt interfaces on Ge(001), and has no native oxide, interlayer, hydrogen or fixed charge. The insulator has just enough extra anions to take the electrons of the faces' cut bonds. The insulator was melted and quenched between the faces by the learned potential PET-MAD, with every mass set to 25 u, under restraints that keep the channel whole, its back bonds free of anions, the anions apart and the film unpolarised. Then r²SCAN relaxed it for up to about eight steps at one k-point, with the channel's inner planes held, and lined up the two sides by the potentials at their atoms. The insulator's edges are medians over 6 cells of the glass alone, which PET-MAD quenched and r²SCAN relaxed. They are from PBE0 with 1/ε∞ of exact exchange, in one snapshot of PET-MAD's zero-point and 300 K vibrations. The channel's edges are HSE06's at r²SCAN's lattice, with the valence edge raised as spin–orbit coupling raises r²SCAN's. The code is our DFT code, but for the channel's lattice and spin–orbit shift and the glass's ε∞, which are VASP's. The optical permittivity is from r²SCAN in VASP.", "check_against_measurements": {"summary": "This method failed its check, against internal photoemission from one group on 12 channels and photoemission from seven groups on silicon. Between channels, a change in the insulator's conduction edge over the channel's valence edge was 0.68 eV off (root mean square), where 0.5 was allowed and predicting no change gives 0.70. A change of insulator was 0.69 eV off for electrons, against 0.64, and 0.87 for holes, against 0.92. Without silica, both were about twice as far off as predicting no change. Against internal photoemission, the conduction edges of insulators other than silica lay 0.5 eV too low on silicon, on average, and 0.5 eV too high on germanium. Barriers for holes were 0.7 eV too high on average, and Al₂O₃'s and HfO₂'s on silicon 0.9 to 2.3 eV too high. Nine of the alloy channels weren't compared, SiGe among them. The channel's gap, which the barrier for electrons subtracts, is unchecked, as are the density, the permittivity and the bonds.", "properties": {}}, "caveats": ["The potential feels no long-range field, and it sets where the ions near the interface end up, and so the interface's dipole. Melting eight pairs again in r²SCAN moved their mean barriers by up to 0.7 eV, and the standard errors leave that out.", "A stack has a gap if r²SCAN gives it over 0.3 eV at its one k-point. The others are averaged in, and the mean is unsound if they are the majority.", "By our own rule, a cell is partly crystallised if its cations' strongest Bragg peak is over half a perfect crystal's. Glassy ones have 0.15 to 0.4 of it, and some lie between.", "The hybrid's gaps of these glasses can miss those of real films by about 2 eV either way. Silica's is 9.9 eV against a measured 8.9 (Afanas'ev and Stesmans, 2000)."], "percent_of_stacks_with_a_gap": 100.0, "channel_gap_ev": 0.618, "values": {"electron_barrier_ev": 1.093, "hole_barrier_ev": 3.344, "insulator_gap_ev": 5.055}, "standard_errors_of_sampling": {"electron_barrier_ev": 0.112, "hole_barrier_ev": 0.101, "insulator_gap_ev": 0.077}, "standard_deviation_between_stacks_ev": 0.303, "with_the_glass_edges_from": {"r2scan": {"electron_barrier_ev": 0.394, "hole_barrier_ev": 2.503}, "hse06": {"electron_barrier_ev": 0.725, "hole_barrier_ev": 3.199}, "dielectric_dependent_pbe0_at_rest": {"electron_barrier_ev": 1.094, "hole_barrier_ev": 3.635}}, "partly_crystallised_but_counted_with_the_rest": {"stacks": "0 of 10", "cells_of_the_glass": "0 of 6"}, "definitions": "The barrier for holes is the channel's valence edge less the insulator's, and that for electrons is the insulator's conduction edge less the channel's. By our own rule, the glass's valence edge passes over one filled level for every 20 anions, which in oxides usually puts it 0.2 to 0.7 eV under the highest, and with nitrogen can put it further. Its conduction edge passes over up to as many empty levels that are spread over fewer than ten atoms.", "run_times": ["r²SCAN and HSE06 on the channel's crystal in our DFT code (8 atoms): 44 s on 16 vCPUs (Intel Xeon).", "melt, quench and vibrations of the glass with PET-MAD, 6 runs (98 atoms): 1,903 to 2,252 s each on 4 vCPUs (AMD EPYC).", "r²SCAN relaxation of the glass in our DFT code, 6 runs (98 atoms): 242 to 1,054 s each on 16 vCPUs (AMD EPYC, Intel Xeon).", "levels of the glass in our DFT code, once with HSE06 and twice with dielectric-dependent PBE0, 6 runs (98 atoms): 221 to 472 s each on 16 vCPUs (AMD EPYC, Intel Xeon).", "melt and quench of the insulator on the channel with PET-MAD, 10 runs (223 atoms): 529 to 1,405 s each on 16 vCPUs (AMD EPYC, Intel Xeon).", "r²SCAN relaxation of the stack in our DFT code, 10 runs (223 atoms): 254 to 591 s each on 16 vCPUs (AMD EPYC, Intel Xeon)."]}